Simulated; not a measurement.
{"formula": "Sr2Cu5Al5", "space_group": "Pmmm", "property": "plasma frequency and Fermi velocity", "method": {"name": "r²SCAN", "program": "The DFT code and BoltzTraP2 26.3.1", "known_error": "In our tests on 28 metals, its plasma frequencies missed the measured ones by 13% in the median and were mostly too high, most of all in the magnets Fe and FeSn, at 1.7 and 2.6 times the measured."}, "notes": ["BoltzTraP2 interpolated the bands from 2976 irreducible k-points. The sums over the Fermi surface are at 300 K, without spin–orbit coupling. The plasma frequency is Drude's, unscreened. All electrons are taken to have one mean free path λ, which isn't calculated. Correlations that make electrons heavier are left out."], "structure": {"cell": {"a": 4.115, "b": 5.442, "c": 9.38}, "sites": [["Sr", "1a", 0, 0, 0], ["Sr", "1g", 0, 0.5, 0.5], ["Cu", "1d", 0.5, 0, 0.5], ["Cu", "2q", 0, 0, 0.3385], ["Cu", "2r", 0, 0.5, 0.1684], ["Al", "1f", 0.5, 0.5, 0], ["Al", "4v", 0.5, 0.249, 0.2579]], "relaxed_in": "r²SCAN", "starting_structure": "a calculated one from the Alexandria database"}, "values": {"plasma_frequency_eV": 5.06, "rms_fermi_velocity_1e5_m_per_s": 6.54, "resistivity_times_mean_free_path_1e-16_ohm_m2": 13.6, "lowest_plasma_frequency_eV": 4.57, "highest_plasma_frequency_eV": 5.73, "resistivity_times_mean_free_path_along_best_axis_1e-16_ohm_m2": 11.3, "resistivity_times_mean_free_path_along_worst_axis_1e-16_ohm_m2": 16.0}, "ground_state": {"method": "r²SCAN", "program": "dft", "energy_above_hull_meV_per_atom": 48, "magnetic_order": "none"}, "notes_on_the_results": {"notes": ["The plasma frequency is 5.73 eV along a, 4.80 along b and 4.57 along c, with a root mean square of 5.06. On their own k-mesh, these sums have 0.40 states per eV and atom at the Fermi level.", "The resistivity times λ is 11.3 × 10⁻¹⁶ Ω m² along a, 14.4 along b and 16.0 along c, with a harmonic mean of 13.6."]}, "run_times": {"this_property": ["r²SCAN single point with band energies, 12 runs (12 atoms, 210 k-points): from 7 s (bands at 180 k-points) to 24 s (bands at 992 k-points) on 16 vCPUs (AMD EPYC), summing to 3.0 min.", "BoltzTraP2, band interpolation and Boltzmann transport, 5 runs (12 atoms): from 7 s (7 bands, 75 irreducible k-points) to 65 s (8 bands, 2,976 irreducible k-points) on 4 vCPUs (AMD EPYC), summing to 1.8 min.", "Together these used 56 vCPU-minutes."]}}